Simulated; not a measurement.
{"formula": "Zr9W4B", "space_group": "P6_3/mmc", "property": "Bader charges", "method": {"name": "r²SCAN, with Bader's analysis of the density", "program": "our DFT code", "known_error": "In our tests on over 100 crystals, our DFT code's and VASP's mean charges of an element differed by 0.01 e in the median, and by about 0.3 e at most, in perchlorates, where our DFT code's match a calculation with all the electrons."}, "notes": ["Sites are numbered by element in the order of the structure's list, and are given only where an element's atoms differ by 0.05 e or more.", "A Bader charge is not an oxidation state: in a salt it's usually smaller, and in an alloy it also counts how the atoms share the space.", "Our own script averages the atoms' charges, and gives any maximum of the density on a bond between two like atoms of a non-metal or metalloid to those atoms.", "Electrons between the atoms, as in an electride, count as an atom's unless the density has a maximum there.", "The values leave out spin–orbit coupling."], "structure": {"cell": {"a": 8.649, "c": 8.613}, "sites": [["Zr", "6h", 0.5397, 0.0794, 0.25], ["Zr", "12k", 0.2024, 0.4048, 0.0565], ["W", "2a", 0, 0, 0], ["W", "6h", 0.8908, 0.7816, 0.25], ["B", "2c", "1/3", "2/3", 0.25]], "relaxed_in": "r²SCAN", "starting_structure": "a calculated one from the Materials Project"}, "values": {"mean_charges_e": {"Zr": 0.91, "W": -1.47, "B": -2.26}, "charges_of_unlike_sites_e": {"Zr1": 0.54, "Zr2": 1.09, "W1": -0.79, "W2": -1.7}, "mean_basin_volumes_Å3": {"Zr": 18.2, "W": 23.9, "B": 19.7}}, "ground_state": {"method": "r²SCAN", "program": "our DFT code", "energy_above_hull_meV_per_atom": 58, "magnetic_order": "none"}, "run_times": {"this_property": ["Our DFT code, r²SCAN single point with Bader charges (28 atoms, 6×6×6 k-mesh): 52 s on 16 vCPUs (AMD EPYC)."]}}